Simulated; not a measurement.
{"formula": "Cr4ZnC2As", "space_group": "P-6m2", "property": "magnetic ground state among collinear orders", "method": {"name": "r²SCAN", "program": "dft", "known_error": "On metals of V to Ni other than oxides and halides in our tests, it told rightly whether a magnet has a net moment or is an antiferromagnet in 82 of 96, made strong magnets' net moments 14% too large on average, and gave moments to 13 of 22 that have no magnetic order. Its competing phases and elements may have used any of our builds. Put on one zero, their energies agreed within 0.13 meV per atom in nine of ten, but about one magnetic run in fifty ended in another state."}, "notes": ["The moments are spins alone, and a site's is that within a sphere whose radius is about 0.4 of its atom's shortest bond.", "A label such as Cr1 counts that element's sites, in the structure's order.", "r²SCAN puts the magnetic metals Cr, Fe and Co too low in energy beside many of their compounds, so one that has been made can seem unstable, most of all where that element is among its competing phases.", "Plain r²SCAN's moments in the antiferromagnetic metals that we tested were about right where the measured ones are large, but 1 to 2 μB too high where those are about 2 μB or less. Plain r²SCAN also gives moments, small or large, to many metals that have no magnetic order."], "caution": "Some of these results are doubtful; see the notes after them.", "values": {"magnetic_order": "antiferromagnetic", "kind_of_order_is_decided_in_this_method": true, "net_moment_μB_per_formula_unit": 0.0, "site_moments_μB": {"Cr1": [1.94, -1.94], "Cr2": [2.03, -2.03], "As": [0.12, -0.12]}, "list_of_orders": [{"order": "the ground state's order (spins opposed in all of the Cr1–Cr2 pairs at 2.68 Å, none of the Cr1–Cr1 pairs at 3.69 Å and all of the Cr2–Cr2 pairs at 4.22 Å)", "energy_meV_per_magnetic_atom": -155}, {"order": "spins opposed in all of the Cr1–Cr2 pairs at 2.68 Å, none of the Cr1–Cr1 pairs at 3.69 Å and none of the Cr2–Cr2 pairs at 4.22 Å", "energy_meV_per_magnetic_atom": -146}, {"order": "spins opposed in all of the Cr1–Cr2 pairs at 2.68 Å, all of the Cr1–Cr1 pairs at 3.69 Å and all of the Cr2–Cr2 pairs at 4.22 Å", "energy_meV_per_magnetic_atom": -127}, {"order": "parallel spins (0.7 to 1.9 μB on Cr)", "energy_meV_per_magnetic_atom": 0}]}, "structure": {"cell": {"a": 3.048, "c": 11.968}, "sites": [["Cr", "2g", 0, 0, 0.3458], ["Cr", "2h", "1/3", "2/3", 0.1764], ["Zn", "1a", 0, 0, 0], ["C", "2i", "2/3", "1/3", 0.26], ["As", "1d", "1/3", "2/3", 0.5]], "relaxed_in": "r²SCAN", "starting_structure": "a calculated one from the Open Quantum Materials Database"}, "ground_state": {"method": "r²SCAN", "program": "dft", "energy_above_hull_meV_per_atom": 102}, "notes_on_the_results": {"notes": ["By their coarse meshes of k-points, the list's energies can be several meV off.", "Spins are opposed in all of the Cr1–Cr2 pairs at 2.68 Å and in none of the Cr1–Cr1 pairs at 3.05 Å.", "This is the lowest state found from 32 collinear starts. The list's distances and energies, per Cr, are from rougher runs with fewer k-points, on one structure close to the final one. With the two compared states relaxed and with the full k-points, this state lies 116 meV per Cr below parallel spins. The list leaves out further states, from −46 up."]}}